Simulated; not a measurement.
{"formula": "Nb2PtBe2", "space_group": "P4/mbm", "property": "relaxed structure and formation energy", "method": {"name": "r²SCAN", "program": "dft", "known_error": "On alloys and other crystals with few anions or none in our tests, it missed measured formation enthalpies by 0.05 eV per atom and volumes by 1.5% on average. Its competing phases and elements may have used any of our builds. Put on one zero, their energies agreed within 0.13 meV per atom in nine of ten, but about one magnetic run in fifty ended in another state."}, "notes": ["A learned potential took the relaxation's first steps, and DFT finished it. No distortion of lower symmetry was looked for, except any that an order of spins or orbitals brings, so the crystal may be unstable against one.", "The values with spin–orbit coupling rest on a further run, with no atom moved. All the others leave it out.", "The hull is built from a list of measured and predicted phases of these elements, in the same method. Most of those were relaxed by a learned potential and then loosely by DFT, which in a few left the potential's cell as it was.", "In our tests the cohesive energies of 22 transition metals missed by 0.4 eV per atom on average, and a compound carries its elements' errors in proportion.", "The states at the Fermi level are averaged over about 0.1 eV.", "The formation energy is relative to bcc Nb, fcc Pt and hcp Be.", "Our list of phases has no other structure of this formula, so none was compared."], "structure": {"cell": {"a": 6.024, "c": 3.681}, "sites": [["Nb", "4g", 0.1704, 0.6704, 0], ["Pt", "2b", 0, 0, 0.5], ["Be", "4h", 0.3719, 0.8719, 0.5]], "relaxed_in": "r²SCAN", "before_relaxation": {"source": "a calculated one from the Open Quantum Materials Database", "space_group": "P4/mbm", "cell": {"a": 6.049, "c": 3.686}, "sites": [["Nb", "4g", 0.1702, 0.6702, 0], ["Pt", "2b", 0, 0, 0.5], ["Be", "4h", 0.3722, 0.8722, 0.5]]}}, "values": {"formation_energy_eV_per_atom": -0.532, "energy_above_hull_meV_per_atom": 0, "cohesive_energy_eV_per_atom": 5.76, "band_gap_eV": 0.0, "states_at_fermi_level_per_eV_per_atom": 0.44, "unenhanced_sommerfeld_coefficient_mJ_per_K2_per_mol_of_atoms": 1.04, "density_g_per_cm3": 9.92, "volume_Å3_per_atom": 13.36, "magnetic_order": "none", "formation_energy_with_spin_orbit_eV_per_atom": -0.538, "band_gap_with_spin_orbit_eV": 0.0, "states_at_fermi_level_with_spin_orbit_per_eV_per_atom": 0.41, "dimensions_of_bonding": 3, "is_polar": false, "nearest_neighbours_Å": {"Be–Be": 2.18, "Pt–Be": 2.37, "Nb–Be": 2.52}, "neighbours": {"Nb": "6 Be (2 at 2.52 and 4 at 2.59 Å), 4 Pt at 2.90 Å and 5 Nb (1 at 2.90 and 4 at 3.16 Å)", "Pt": "4 Be at 2.37 Å and 8 Nb at 2.90 Å [cuboctahedron]", "Be": "1 Be at 2.18 Å, 2 Pt at 2.37 Å and 6 Nb (2 at 2.52 and 4 at 2.59 Å)"}, "shortest_distances_of_other_pairs_Å": {"Pt–Pt": 3.68}, "lowest_mixture_of_other_formulas": [{"formula": "Nb6Pt8Be15", "space_group": "Fm-3m", "share_of_atoms": 0.517, "formation_energy_eV_per_atom": -0.644, "structure_is_by_analogy": true}, {"formula": "Nb13Pt3", "space_group": "Fm-3", "share_of_atoms": 0.306, "formation_energy_eV_per_atom": -0.37, "structure_is_from": "our own calculations"}, {"formula": "NbBe3", "space_group": "R-3m", "share_of_atoms": 0.177, "formation_energy_eV_per_atom": -0.26, "structure_is_from": "the Materials Project"}], "energy_above_that_mixture_meV_per_atom": -39}, "notes_on_the_results": {"notes": ["The relaxed crystal is itself among the listed phases, one from OQMD.", "No lower state came from starting with parallel spins."]}, "run_times": {"relaxation_and_ground_state": ["The learned potential PET-MAD, first guess at the structure, which DFT may not use (10 atoms): 13 s on 4 vCPUs (AMD EPYC).", "r²SCAN single point, 5 runs (10 atoms): from 7 s (72 k-points, spin-polarised) to 17 s (648 k-points) on 4 vCPUs (Intel Xeon), summing to 61 s.", "r²SCAN relaxation (10 atoms, 252 k-points, 5 steps): 16 s on 4 vCPUs (Intel Xeon).", "r²SCAN single point with band energies (10 atoms, 350 k-points, bands at 165 k-points): 5 s on 16 vCPUs (Intel Xeon).", "r²SCAN single point with density of states (10 atoms, 128 k-points, 1,024-point k-mesh for the density of states): 18 s on 4 vCPUs (Intel Xeon).", "r²SCAN+SOC single point with density of states (10 atoms, 128 k-points, 1,024-point k-mesh for the density of states): 17 s on 16 vCPUs (Intel Xeon).", "Together these used 13 vCPU-minutes."]}}